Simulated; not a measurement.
{"material": "amorphous SiO₂/largely crystalline HfO₂ with an oxide layer of 75% Sm and 25% Ga", "family": "dipole layers between amorphous silica and largely crystalline hafnia", "design": {"dopant": "Sm", "codopant": "Ga", "share": 25}, "added_cations_1e14_per_cm2": {"Ga": 1.81, "Sm": 5.44}, "method": "Learned potentials made this structure. NEP89 quenched the two films, and PET-MAD relaxed them, and then, with every mass set to 25 u, melted the middle of the stack at 5000 K, held it at 3200 K for 4.5 ps, cooled it to 1400 K in 9 ps and then to 100 K, and relaxed it. r²SCAN in our DFT code at 500 eV (PAW, Γ point, dipole correction) then relaxed it for up to 12 steps, towards 0.12 eV/Å. Atoms tagged 0 stayed where the potentials put them, and those tagged 2 moved as one body. The undoped stacks' and crystalline oxides' values were calculated beforehand in our DFT code, with the same PAW files. A threshold shift is the vacuum step of a blank, which is the same stack with a layer of HfO₂, less this stack's. The learned potential is poor for open 4f shells, so it melted Y in place of Sm, and only the DFT relaxation tells the two apart. There Sm is trivalent, with its 4f electrons held in the core, so their levels are left out of the gap.", "check_against_measurements": "This method missed its check: for six elements, differences between mean shifts were 0.32 V off, where 0.25 was allowed and predicting no change gives 0.44. That supports a large change's direction, and not its size. The other quantities are unchecked. No measured shift was compared for Ga. No measured shift was compared for Sm.", "limits": "There is no silicon channel, gate metal or fixed charge, and the layer was put at the interface by hand. The potentials have no explicit long-range electrostatics. PET-MAD's energies favour large dipoles more than r²SCAN's do, so it probably exaggerates differences between layers. The slab's free faces can set its gap. The melt's height is fixed by an assumed volume for each oxide, which the added thickness mostly repeats.", "note": "This is one small glass. Its step scatters from glass to glass by 0.6 to 1.2 V, depending on the layer, so only the mean of many is a prediction. A state's shares are as our DFT code divides it among the atoms, and another division would give other shares.", "caution": "Some of these results are doubtful; see the notes after them.", "zero_of_the_shifts": "The blank only adds HfO₂ to HfO₂, which should shift nothing, yet its vacuum step lies 0.26 ± 0.05 V from that of the stack with no layer, for an unknown cause. So the zero of these shifts is unsure by about that much, and those from the blank were mostly more negative than the measured ones.", "threshold_shift_of_all_cells_V": {"mean": -0.354, "standard_error": 0.072, "cells": 126, "mean_from_the_stack_with_no_layer": -0.102}, "r2SCAN": {"vacuum_step_hafnia_less_silica_eV": -2.039, "slab_gap_eV": 3.963, "highest_filled_state_shares": {"O": 0.95, "Si": 0.01, "Hf": 0.01, "Sm": 0.03, "Ga": 0.01}, "lowest_empty_state_shares": {"O": 0.4, "Si": 0.0, "Hf": 0.6, "Sm": 0.0, "Ga": 0.0}, "threshold_shift_V": 0.133, "largest_force_left_eV_per_angstrom": 0.321, "dopants": {"Ga": {"effective_coordination_number": 3.94, "oxygen_bond_angstrom": 1.829, "share_of_its_oxygens_on_Si": 0.5, "share_of_its_oxygens_on_Hf": 0.62}, "Sm": {"effective_coordination_number": 4.93, "oxygen_bond_angstrom": 2.324, "share_of_its_oxygens_on_Si": 0.36, "share_of_its_oxygens_on_Hf": 0.55}}, "Si_O_Si_bridges": 43, "oxygens_on_one_Si": 10, "O_O_bonds": 0}, "structure_from_the_learned_potentials": {"cell_angstrom": [10.5, 10.5, 29.0], "elements": "O O O O O Si O Si O O O O Si O Si O Si O Si O O O O Si O Si Si Si O Si O O O Si O Si Si O Si Si O O Si O O Si O Si O O O O O O O Si Si O O O O Si O O O O O O Si O O Si O Hf O O O O Hf Hf O O Hf O O Hf O O Hf O Hf O O O O O Hf O Hf O O O O O O O Hf O O O Hf Hf Hf O O Hf O Hf Hf O O O Hf Hf Hf O O O O O O Hf Hf Hf O O Hf O O O O O O Hf O O O O O Sm O Sm O Ga O Sm Ga O Sm Sm O O O Sm", "tags": "00010111010101100110000000010110111000000010110111001100010111111011110112222121121122112121222212112222122121122112121222111122211211121111121211111111111111111111", "positions_angstrom": [[1.98, 3.914, 7.777], [7.871, 2.614, 7.894], [5.545, 5.747, 6.399], [5.43, 8.421, 10.39], [4.013, 0.08, 5.818], [3.011, 1.751, 15.138], [3.014, 3.696, 10.198], [1.945, 4.568, 11.006], [9.98, 6.447, 5.017], [9.094, 6.083, 11.886], [4.756, 4.007, 8.166], [6.819, 0.913, 11.516], [0.583, 4.335, 8.506], [7.327, 9.795, 9.393], [4.177, 9.093, 11.178], [0.914, 9.46, 8.756], [7.845, 2.907, 6.28], [2.787, 3.308, 14.707], [2.12, 10.392, 9.353], [8.814, 4.104, 5.758], [8.344, 1.584, 5.444], [6.611, 7.559, 8.076], [1.002, 4.284, 5.363], [5.262, 9.753, 6.435], [1.362, 9.98, 6.242], [8.335, 0.04, 5.966], [10.143, 5.045, 5.857], [0.245, 3.467, 13.326], [5.351, 8.254, 5.811], [5.57, 4.29, 12.195], [0.271, 1.902, 13.814], [2.798, 0.661, 8.07], [1.415, 3.646, 12.208], [7.926, 0.117, 10.652], [3.415, 10.496, 18.164], [9.176, 7.733, 5.655], [5.084, 4.227, 6.597], [10.095, 8.07, 6.952], [2.203, 3.553, 6.189], [0.196, 9.522, 7.307], [6.27, 3.27, 6.029], [4.989, 9.603, 8.022], [5.293, 1.429, 11.476], [9.394, 0.018, 7.222], [8.894, 1.329, 10.09], [4.521, 3.548, 9.669], [2.123, 1.965, 5.884], [3.496, 6.471, 12.782], [0.386, 9.87, 15.334], [5.382, 4.556, 10.609], [6.756, 10.362, 6.306], [8.835, 9.25, 5.038], [3.854, 8.062, 12.431], [4.456, 0.075, 11.796], [10.26, 2.956, 8.679], [2.582, 0.539, 6.471], [6.294, 7.138, 6.528], [3.028, 9.249, 10.082], [7.734, 7.048, 5.847], [4.727, 5.43, 13.015], [8.292, 3.97, 10.189], [8.506, 4.608, 11.714], [5.124, 2.723, 12.477], [2.559, 5.945, 11.587], [1.6, 0.927, 10.434], [10.331, 5.324, 7.46], [4.97, 2.009, 9.979], [0.811, 5.02, 9.942], [8.769, 2.732, 9.24], [0.33, 7.458, 14.923], [3.7, 4.014, 5.78], [6.092, 8.828, 8.964], [0.177, 4.577, 14.452], [1.81, 7.348, 22.455], [5.307, 0.665, 23.983], [0.059, 0.978, 22.157], [5.306, 3.472, 23.921], [3.23, 5.359, 19.274], [8.81, 2.098, 22.45], [9.594, 8.628, 16.281], [0.239, 10.326, 18.142], [1.807, 0.665, 23.978], [3.727, 3.512, 19.884], [4.444, 1.868, 15.927], [5.311, 8.725, 23.929], [5.311, 7.349, 22.46], [0.323, 5.337, 19.114], [1.851, 10.272, 20.102], [3.56, 10.014, 23.555], [1.755, 7.674, 20.282], [0.061, 10.016, 23.553], [9.029, 1.201, 16.285], [3.559, 0.979, 22.163], [8.81, 5.913, 23.98], [5.305, 5.911, 23.983], [7.064, 8.757, 21.978], [1.835, 1.194, 18.461], [0.059, 6.231, 22.161], [8.907, 0.887, 18.222], [8.438, 4.493, 19.229], [1.808, 5.912, 23.976], [3.559, 6.232, 22.16], [1.806, 3.472, 23.916], [7.059, 6.233, 22.168], [5.575, 9.926, 19.402], [3.553, 3.502, 21.966], [0.057, 4.761, 23.545], [5.227, 2.215, 20.381], [0.059, 8.752, 21.975], [8.822, 10.086, 19.982], [10.347, 3.541, 19.842], [3.556, 4.762, 23.547], [5.308, 2.098, 22.454], [5.576, 4.509, 19.369], [1.783, 1.531, 16.329], [7.061, 10.015, 23.559], [8.809, 2.232, 20.338], [1.808, 2.097, 22.447], [7.202, 8.846, 19.738], [1.813, 8.723, 23.924], [8.808, 3.474, 23.919], [0.054, 3.503, 21.962], [1.826, 6.583, 18.48], [5.061, 6.353, 18.729], [0.166, 9.107, 19.845], [8.058, 9.419, 17.639], [7.058, 3.506, 21.968], [7.06, 0.983, 22.169], [8.811, 8.724, 23.932], [2.036, 5.589, 16.702], [5.252, 7.6, 20.37], [7.058, 4.763, 23.552], [6.992, 3.099, 19.773], [3.65, 9.181, 19.763], [8.916, 7.518, 20.268], [8.814, 0.666, 23.98], [8.982, 6.324, 18.605], [1.791, 2.569, 20.246], [5.214, 5.838, 16.769], [5.389, 9.112, 16.141], [3.255, 2.801, 18.133], [3.568, 8.756, 21.973], [0.118, 7.776, 18.144], [8.811, 7.351, 22.46], [8.772, 6.708, 16.697], [8.874, 9.766, 11.635], [6.957, 7.148, 18.498], [2.826, 0.512, 14.147], [2.724, 6.638, 14.182], [5.398, 0.364, 17.261], [3.533, 7.758, 18.309], [9.495, 7.931, 12.976], [10.491, 2.343, 18.319], [0.141, 1.172, 15.531], [8.285, 8.443, 14.758], [2.114, 8.984, 14.301], [1.22, 5.878, 15.098], [0.832, 9.126, 12.621], [3.791, 4.13, 16.404], [0.239, 0.559, 11.946], [7.05, 1.797, 18.273], [7.101, 4.547, 12.552], [9.401, 3.437, 12.414], [6.653, 7.521, 16.09]]}, "structure_after_r2SCAN": {"cell_angstrom": [10.5, 10.5, 29.0], "elements": "O O O O O Si O Si O O O O Si O Si O Si O Si O O O O Si O Si Si Si O Si O O O Si O Si Si O Si Si O O Si O O Si O Si O O O O O O O Si Si O O O O Si O O O O O O Si O O Si O Hf O O O O Hf Hf O O Hf O O Hf O O Hf O Hf O O O O O Hf O Hf O O O O O O O Hf O O O Hf Hf Hf O O Hf O Hf Hf O O O Hf Hf Hf O O O O O O Hf Hf Hf O O Hf O O O O O O Hf O O O O O Sm O Sm O Ga O Sm Ga O Sm Sm O O O Sm", "tags": "00010111010101100110000000010110111000000010110111001100010111111011110112222121121122112121222212112222122121122112121222111122211211121111121211111111111111111111", "positions_angstrom": [[1.98, 3.914, 7.777], [7.871, 2.614, 7.894], [5.545, 5.747, 6.399], [5.435, 8.432, 10.385], [4.013, 0.08, 5.818], [2.494, 1.875, 14.983], [3.026, 3.596, 10.194], [1.974, 4.488, 10.996], [9.98, 6.447, 5.017], [8.872, 6.29, 11.571], [4.756, 4.007, 8.166], [6.842, 0.814, 11.602], [0.583, 4.335, 8.506], [7.362, 9.785, 9.441], [4.182, 9.077, 11.186], [0.914, 9.46, 8.756], [7.845, 2.907, 6.28], [2.299, 3.464, 14.716], [2.116, 10.391, 9.35], [8.814, 4.104, 5.758], [8.344, 1.584, 5.444], [6.611, 7.559, 8.076], [1.002, 4.284, 5.363], [5.262, 9.753, 6.435], [1.362, 9.98, 6.242], [8.335, 0.04, 5.966], [10.143, 5.045, 5.857], [0.119, 3.689, 13.179], [5.351, 8.254, 5.811], [5.564, 4.284, 12.195], [-0.106, 2.231, 13.866], [2.798, 0.661, 8.07], [1.421, 3.555, 12.194], [8.001, 0.145, 10.677], [2.898, 10.408, 17.978], [9.176, 7.733, 5.655], [5.084, 4.227, 6.597], [10.095, 8.07, 6.952], [2.203, 3.553, 6.189], [0.196, 9.522, 7.307], [6.27, 3.27, 6.029], [4.989, 9.603, 8.022], [5.345, 1.395, 11.507], [9.394, 0.018, 7.222], [8.812, 1.422, 10.093], [4.541, 3.514, 9.665], [2.123, 1.965, 5.884], [3.491, 6.445, 12.79], [-0.014, 9.951, 14.923], [5.315, 4.57, 10.627], [6.756, 10.362, 6.306], [8.835, 9.25, 5.038], [3.918, 8.003, 12.426], [4.446, 0.065, 11.83], [10.26, 2.956, 8.679], [2.582, 0.539, 6.471], [6.294, 7.138, 6.528], [3.022, 9.253, 10.104], [7.734, 7.048, 5.847], [4.711, 5.381, 13.08], [8.172, 4.085, 10.011], [8.406, 4.774, 11.491], [5.162, 2.706, 12.503], [2.589, 5.857, 11.607], [1.632, 0.952, 10.419], [10.331, 5.324, 7.46], [5.066, 2.0, 10.007], [0.85, 4.995, 9.948], [8.752, 2.78, 9.222], [0.457, 7.575, 15.345], [3.7, 4.014, 5.78], [6.118, 8.842, 8.967], [0.026, 5.065, 14.005], [1.332, 7.384, 22.324], [4.829, 0.7, 23.851], [-0.419, 1.014, 22.025], [4.828, 3.508, 23.789], [2.814, 5.398, 19.297], [8.332, 2.133, 22.318], [9.47, 8.669, 16.177], [-0.278, 10.209, 17.847], [1.329, 0.701, 23.846], [3.24, 3.507, 19.743], [3.971, 1.838, 15.694], [4.833, 8.761, 23.797], [4.833, 7.385, 22.328], [-0.109, 5.279, 18.978], [1.328, 10.303, 19.92], [3.082, 10.049, 23.423], [1.332, 7.697, 20.167], [-0.417, 10.051, 23.421], [8.532, 1.072, 16.106], [3.081, 1.015, 22.031], [8.332, 5.948, 23.848], [4.827, 5.947, 23.851], [6.586, 8.793, 21.846], [1.37, 1.175, 18.276], [-0.419, 6.267, 22.029], [8.388, 0.857, 18.045], [7.991, 4.499, 19.121], [1.33, 5.947, 23.844], [3.081, 6.268, 22.028], [1.328, 3.508, 23.784], [6.581, 6.268, 22.036], [5.052, 9.943, 19.32], [3.075, 3.537, 21.834], [-0.421, 4.797, 23.413], [4.77, 2.266, 20.262], [-0.419, 8.788, 21.843], [8.367, 10.092, 19.788], [9.873, 3.499, 19.701], [3.078, 4.798, 23.415], [4.83, 2.133, 22.322], [5.082, 4.421, 18.946], [1.331, 1.466, 16.163], [6.583, 10.051, 23.427], [8.32, 2.234, 20.211], [1.33, 2.132, 22.315], [6.707, 8.865, 19.6], [1.335, 8.759, 23.792], [8.33, 3.509, 23.787], [-0.424, 3.539, 21.83], [1.401, 6.527, 18.39], [4.64, 6.374, 18.581], [-0.312, 9.095, 19.722], [7.32, 9.49, 17.5], [6.58, 3.542, 21.836], [6.582, 1.018, 22.037], [8.333, 8.76, 23.8], [1.815, 5.45, 16.708], [4.778, 7.609, 20.235], [6.58, 4.798, 23.42], [6.525, 3.13, 19.622], [3.144, 9.157, 19.632], [8.456, 7.553, 20.162], [8.336, 0.702, 23.848], [8.554, 6.335, 18.508], [1.315, 2.581, 20.097], [4.888, 6.031, 16.627], [4.654, 9.158, 15.696], [2.826, 2.709, 18.011], [3.09, 8.791, 21.841], [-0.299, 7.744, 18.131], [8.333, 7.387, 22.329], [8.437, 6.776, 16.63], [9.033, 9.839, 11.627], [6.546, 7.146, 18.437], [2.321, 0.756, 13.846], [2.711, 6.619, 14.197], [4.95, 0.328, 17.078], [3.084, 7.739, 18.165], [9.55, 7.962, 12.862], [10.006, 2.264, 18.183], [-0.361, 1.196, 15.352], [8.177, 8.414, 14.672], [2.246, 9.024, 14.555], [1.197, 5.895, 15.064], [1.097, 8.918, 12.694], [3.691, 4.108, 16.311], [0.578, 0.548, 12.214], [6.6, 1.864, 18.106], [7.099, 4.586, 12.476], [9.426, 3.694, 12.114], [6.341, 7.739, 15.921]]}, "notes_on_the_results": {"known_limit": "Where our DFT code holds a lanthanide's 4f shell in the core, it uses pslibrary's PAW files with an added f projector. That projector was set by agreement with VASP, so a repeat in VASP isn't wholly independent. "}, "run_times": ["melt and quench of 2 cells with the learned potential PET-MAD, 64 runs (164 atoms): 3,313 to 5,301 s each on 4 vCPUs (AMD EPYC, Intel Xeon).", "r²SCAN relaxation in our DFT code, 128 runs (164 atoms): 157 to 1,051 s each on 16 vCPUs (AMD EPYC, Intel Xeon).", "HSE06 single point in our DFT code, 4 runs (164 atoms): 526 to 1,251 s each on 16 vCPUs (AMD EPYC, Intel Xeon)."]}